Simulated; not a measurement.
{"material": "amorphous Al₅₃Ba₄₇ oxide", "nominal_atomic_percent": {"Al": 23.4, "Ba": 20.75, "O": 55.85}, "how_its_cells_were_made": "The learned potential PET-MAD-S 1.6 cooled 6 melts of about 102 atoms (starting temperature 3800 to 4300 K) at 84 to 94 K/ps, with its pressure corrected to DFT's, to 45% of their starting temperature, and then to 300 K in a few ps. VASP, in r²SCAN+rVV10 without spin, then relaxed each glass's atoms and volume at 0 K. Springs kept the hot anions from pairing. So fast a quench leaves more disorder than a real glass has, and the composition may really crystallise or unmix.", "cell": "Number 5 of 6. One cell's values scatter about the glass's.", "atoms_in_the_cell": {"Al": 24, "Ba": 21, "O": 57}, "structure": {"method": "A learned potential's quench, last relaxed in r²SCAN+rVV10 by our DFT code.", "cubic_cell_side_angstrom": 12.037, "positions_angstrom": {"Al": [[1.92, 8.4, 11.1], [11.54, 9.33, 6.81], [6.63, 4.32, 3.55], [0.11, 9.82, 9.97], [9.76, 0.02, 2.34], [6.13, 0.43, 6.26], [4.79, 7.72, 4.81], [11.81, 1.71, 0.81], [5.63, 9.65, 6.89], [6.75, 7.39, 2.56], [5.31, 4.97, 6.3], [5.69, 4.55, 9.26], [1.19, 4.64, 0.7], [1.56, 5.94, 3.29], [10.0, 11.89, 11.28], [8.58, 5.56, 10.1], [4.27, 2.35, 8.03], [1.4, 0.44, 3.13], [11.81, 9.99, 3.87], [2.62, 5.76, 9.93], [3.72, 7.8, 1.92], [3.35, 4.4, 2.61], [11.42, 7.11, 4.98], [8.03, 1.72, 4.04]], "Ba": [[10.94, 0.34, 6.01], [8.27, 9.82, 4.57], [5.36, 5.16, 0.43], [0.99, 2.92, 9.9], [2.83, 11.17, 8.42], [3.1, 2.37, 5.12], [8.01, 2.94, 7.27], [3.04, 10.47, 4.82], [8.34, 6.65, 6.65], [6.97, 10.41, 0.95], [8.49, 10.43, 8.57], [6.11, 0.32, 9.99], [2.33, 6.9, 6.88], [11.43, 6.26, 9.25], [11.3, 3.39, 3.77], [9.18, 3.02, 11.71], [9.82, 6.32, 2.22], [9.47, 8.45, 11.62], [5.9, 7.93, 9.56], [5.42, 1.31, 2.37], [2.75, 11.16, 0.72]], "O": [[6.94, 4.95, 10.45], [0.48, 10.07, 5.53], [4.3, 8.67, 6.25], [6.71, 4.55, 5.3], [8.15, 8.3, 2.06], [6.44, 7.84, 4.24], [5.14, 10.26, 8.47], [2.79, 7.52, 9.84], [10.44, 1.61, 1.92], [1.12, 10.71, 2.99], [8.12, 0.24, 3.01], [10.61, 10.57, 10.28], [1.67, 5.14, 8.57], [8.71, 7.1, 9.27], [11.27, 1.1, 11.29], [7.08, 5.67, 2.52], [7.34, 9.55, 10.78], [9.67, 11.15, 0.83], [2.8, 3.92, 1.05], [12.01, 3.4, 0.41], [1.76, 10.18, 10.6], [3.14, 6.19, 2.44], [1.46, 5.38, 11.19], [6.52, 1.51, 4.94], [10.37, 5.75, 4.7], [0.14, 8.24, 10.8], [8.54, 0.64, 10.71], [9.98, 10.05, 6.58], [2.06, 4.29, 3.8], [10.97, 8.42, 3.86], [4.94, 3.86, 3.0], [0.39, 9.8, 8.25], [7.62, 3.02, 2.9], [3.19, 0.49, 3.31], [4.57, 0.94, 6.97], [0.44, 5.6, 2.0], [2.74, 8.44, 0.62], [9.39, 2.08, 5.08], [1.15, 1.03, 1.52], [11.44, 7.56, 6.71], [5.66, 2.8, 9.03], [4.26, 5.17, 10.06], [7.42, 0.49, 7.45], [9.47, 4.3, 9.19], [2.86, 1.72, 8.88], [4.21, 3.74, 6.93], [10.53, 11.2, 3.68], [5.41, 7.62, 1.4], [7.08, 8.73, 7.13], [9.38, 5.73, 11.67], [4.37, 6.13, 5.41], [5.86, 10.85, 5.62], [0.76, 1.31, 4.52], [5.09, 11.99, 0.3], [6.15, 5.45, 7.81], [3.83, 8.53, 3.51], [1.09, 6.84, 4.65]]}}, "density": {"method": "The volume that VASP's r²SCAN+rVV10 gave after the learned potential's quench.", "known_error": "It was 4% from the measured density (root mean square) in 45 oxide glasses and dense films.", "g_per_cm3": 4.23}, "thermal_conductivity": {"method": "Calculated by the harmonic theory of Allen and Feldman, in r²SCAN+rVV10 without spin, by our plane-wave PAW DFT code. That relaxed the cell's atoms again at its volume, to 0.003 eV/Å, and found its force constants by perturbation theory, at 500 eV and Γ. They were interpolated to 4×4×4 wavevectors, with the long-ranged forces of the Born charges. A mode's diffusivity sums its couplings to the others by the heat flux, and we gave that sum's delta function a Gaussian's standard deviation of 1 meV, which is four spacings of the lower half of the modes. The modes have Bose–Einstein statistics, and the structure is frozen at every temperature. Anharmonicity, the long free paths of sound waves, any electrons' heat and a film's interfaces are left out.", "known_error": "It usually reads low, and it failed its check on films. For about 55 bulk oxide glasses at room temperature, it gave a median 0.8 of the measured value, and 0.65 to 1.1 for eight in ten. About a quarter of those were measured as diffusivities, which we multiplied by our own heat capacities. For 19 oxide and nitride films the median was 0.8 too, but that range was 0.5 to 1.6, and it predicted the changes between one laboratory's films no better than assuming none. In–Zn and In–Ga–Zn oxides read 0.45 to 0.75, and no oxide of Hf or Zr could be checked. Other temperatures are nearly unchecked, and the cold values can be much lower still, as Si₃N₄'s was at 100 K.", "at_300_k_w_per_m_k": 0.583, "along_x_y_and_z_at_300_k_w_per_m_k": [0.526, 0.621, 0.603], "by_temperature_w_per_m_k": {"100 K": 0.315, "150 K": 0.422, "200 K": 0.496, "250 K": 0.547, "300 K": 0.583, "400 K": 0.629, "500 K": 0.654, "600 K": 0.67}}, "dielectric_response": {"method": "Perturbation theory in r²SCAN+rVV10 by our DFT code, on a shifted 2×2×2 mesh, with the ions' part from the harmonic modes at Γ. One soft mode can dominate that part in a cell.", "known_error": "These weren't themselves checked against measurements. In 356 oxide cells both constants were a median 2% above those of a method in VASP, whose static constant erred by about 25% against measured oxides. That one was 1.6 to 1.8 times too high for five of nine films with much La or Zr, and only 0.4 to 0.6 of the four highest measured constants, those of Nb₂O₅, SrTa₂O₆, LaLuO₃ and a bismuth borate.", "electronic_dielectric_constant": 2.98, "static_dielectric_constant": 11.8, "mean_born_charges_e": {"Al": 2.46, "Ba": 2.59, "O": -1.99}}, "run_times": ["r²SCAN+rVV10 relaxation, perturbation theory with a field and Allen–Feldman sums in our DFT code (102 atoms): 511 s on 16 vCPUs (AMD EPYC)."]}